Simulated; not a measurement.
{"formula": "C18H13BrS", "space_group": "P-1", "property": "spin–orbit splittings at the band edges", "method": {"name": "r²SCAN with spin–orbit coupling", "program": "dft", "known_error": "In our tests on 11 semiconductors with no atom heavier than tellurium, r²SCAN's split-off energies were typically 5% under the measured ones (in Carrier and Wei, arXiv:cond-mat/0403409), while its gaps are usually too narrow, and its spin splittings have had only one test against measurement (Sakano et al., arXiv:1205.3005)."}, "notes": ["The bands, and so the gap, were made self-consistent with spin–orbit coupling, with no atom moved.", "The crystal has an inversion, which with time reversal keeps every level twofold, so no band's spins are split.", "Coordinates of k are in the reciprocal axes of the conventional cell.", "The remaining notes are on the crystal's structure and ground state.", "In a crystal of molecules, the gap in r²SCAN+rVV10 was typically 35 to 45% narrower than by G₀W₀ in our tests."], "structure": {"cell": {"a": 7.189, "b": 9.185, "c": 10.725, "alpha": 78.9, "beta": 75.49, "gamma": 85.6}, "sites": [["C", "2i", 0.0275, 0.31, 0.002], ["C", "2i", 0.0305, 0.1859, 0.0987], ["C", "2i", 0.1219, 0.6652, 0.061], ["C", "2i", 0.1167, 0.9148, 0.8685], ["C", "2i", 0.1582, 0.5783, 0.6425], ["C", "2i", 0.1751, 0.7158, 0.5568], ["C", "2i", 0.207, 0.2909, 0.6532], ["C", "2i", 0.2114, 0.452, 0.5901], ["C", "2i", 0.2478, 0.7279, 0.4234], ["C", "2i", 0.2652, 0.8925, 0.9323], ["C", "2i", 0.2685, 0.7665, 0.0287], ["C", "2i", 0.2844, 0.2057, 0.5384], ["C", "2i", 0.2868, 0.4653, 0.4539], ["C", "2i", 0.3134, 0.6021, 0.3633], ["C", "2i", 0.3364, 0.3246, 0.4189], ["C", "2i", 0.4034, 0.5881, 0.2307], ["C", "2i", 0.4211, 0.3155, 0.2909], ["C", "2i", 0.4551, 0.4484, 0.1996], ["H", "2i", 0.0612, 0.2593, 0.707], ["H", "2i", 0.1052, 0.5766, 0.7466], ["H", "2i", 0.1488, 0.1673, 0.1463], ["H", "2i", 0.1426, 0.3882, 0.9749], ["H", "2i", 0.1252, 0.5673, 0.1352], ["H", "2i", 0.1137, 0.0133, 0.7947], ["H", "2i", 0.1303, 0.8162, 0.5969], ["H", "2i", 0.175, 0.1349, 0.5287], ["H", "2i", 0.2949, 0.2678, 0.725], ["H", "2i", 0.3774, 0.9732, 0.908], ["H", "2i", 0.4082, 0.1327, 0.5516], ["H", "2i", 0.4673, 0.2105, 0.2594], ["H", "2i", 0.4741, 0.558, 0.9011], ["S", "2i", 0.469, 0.7389, 0.0988], ["Br", "2i", 0.2486, 0.9267, 0.328]], "relaxed_in": "r²SCAN+rVV10", "starting_structure": "a measured one from the Crystallography Open Database"}, "values": {"r²SCAN_gap_without_the_coupling_eV": 2.65, "r²SCAN_gap_with_the_coupling_eV": 2.65, "valence_top_at": "zone-boundary point k = (0, 0, 0.5)", "conduction_bottom_at": "zone-boundary point k = (0.5, 0, 0)", "valence_spin_splitting_meV": 0, "valence_spin_splitting_coefficient_α_eV_Å": 0, "conduction_spin_splitting_meV": 0, "conduction_spin_splitting_coefficient_α_eV_Å": 0}, "ground_state": {"method": "r²SCAN+rVV10", "program": "dft", "energy_above_hull_meV_per_atom": 165, "magnetic_order": "none"}, "notes_on_the_results": {"notes": ["Without the coupling, neither edge is a threefold level that lies clear of the other bands, so no split-off energy is given."]}, "run_times": {"this_property": ["r²SCAN single point, 2 runs (66 atoms): 9 s (18 k-points) and 22 s (60 k-points) on 16 vCPUs (AMD EPYC).", "r²SCAN single point with band energies, 3 runs (66 atoms, 18 k-points): from 12 s (bands at 15 k-points) to 57 s (bands at 96 k-points) on 16 vCPUs (AMD EPYC), summing to 87 s.", "r²SCAN+SOC single point with band energies (66 atoms, 18 k-points, with a search for the band edges over many further k-points): 20 s on 16 vCPUs (AMD EPYC).", "Together these used 37 vCPU-minutes."]}}